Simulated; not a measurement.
{"formula": "ScFe4Al8", "space_group": "I4/mmm", "property": "surface energy and work function", "of": {"face": "(1 1 0)", "termination": "half a plane of Fe, with 2 Al at 0.99 Å beneath it as cut"}, "method": {"name": "r²SCAN on a slab", "program": "dft", "known_error": "In our r²SCAN tests on four faces of Fe and Ni, work functions were 0.25 to 1.0 eV too low, and Fe's mean surface energy matched measurement; other magnets' are untested."}, "notes": ["The slab was started in the crystal's magnetic order, and no other was tried at the face.", "The surface stress is rough: in our test on one face of a metal, it went from 0.8 to 1.9 N/m with the mesh and the thickness.", "The moments are sizes, for each element's outermost atoms, however deep those lie. Each is within a sphere whose radius is about 0.4 of its atom's shortest bond, so a change in that bond at the face changes the value by that alone.", "The cut leaves half of one plane on each side, and a face that ends in a whole plane can have very different values.", "The cut breaks 33.0 Al–Al (2.80 to 3.18 Å), 26.4 Fe–Al (2.50 to 2.60 Å) and 6.6 Sc–Fe (3.29 Å) bonds per nm², for the two new faces together.", "The slab is bare and stoichiometric. A learned potential (PET-OMat) chose its cut and starting positions, from which r²SCAN relaxed it. A reconstruction may have been missed, and no other thickness was tried.", "The remaining notes are on the crystal's structure and ground state.", "r²SCAN can give a metal moments that are too large, or that the real one lacks, and can choose the wrong order."], "values": {"surface_energy_J_per_m2": 2.06, "work_function_eV": 4.24, "tensile_surface_stress_averaged_over_directions_N_per_m": 0.8, "outer_atoms_move_out_from_slab_middle_A": {"Fe": -0.14}, "moment_within_spheres_of_topmost_atoms_μB": {"Fe": 2.75}, "their_moment_within_spheres_in_the_crystal_μB": {"Fe": 1.92}}, "structure": {"cell": {"a": 8.609, "c": 4.97}, "sites": [["Sc", "2a", 0, 0, 0], ["Fe", "8f", 0.25, 0.25, 0.25], ["Al", "8i", 0.3375, 0, 0], ["Al", "8j", 0.2815, 0.5, 0]], "relaxed_in": "r²SCAN", "starting_structure": "a calculated one from the Materials Project", "slab": {"atoms": 52, "thickness_A": 12.2, "surface_cell": {"a": 4.97, "b": 12.18, "gamma": 90.0}}}, "ground_state": {"method": "r²SCAN", "program": "dft", "energy_above_hull_meV_per_atom": 0, "magnetic_order": "ferromagnetic"}, "notes_on_the_results": {"notes": ["Another cut of this face gives 2.05 J/m², as the mean of its two sides."]}, "run_times": {"this_property": ["The learned potential PET-OMat, first guess at the structure, which DFT may not use (13 atoms): 11 s on 4 vCPUs (AMD EPYC).", "The learned potential PET-OMat, screening and relaxations of candidate slabs, 3 runs (at most 96 atoms): from 51 s (1 face) to 2.2 min (12 faces) on 16 vCPUs, summing to 5.0 min.", "r²SCAN relaxation in a fixed cell, 5 runs (spin-polarised, cell with vacuum): from 92 s (39 atoms, 40 k-points, 5 steps) to 2.9 min (39 atoms, 36 k-points, 5 steps) on 16 vCPUs (AMD EPYC), summing to 9.9 min.", "r²SCAN single point, 9 runs (spin-polarised): from 20 s (13 atoms, 11×11×11 k-mesh) to 5.3 min (39 atoms, 81 k-points, cell with vacuum) on 16 vCPUs, summing to 17 min.", "Together these used 8.4 vCPU-hours.", "These runs were for 5 cuts of its faces together."]}}